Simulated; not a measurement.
{"formula": "TlBeGaBr4", "space_group": "P2_1/m", "property": "Bader charges", "method": {"name": "r²SCAN+rVV10, with Bader's analysis of the density", "program": "our DFT code", "known_error": "In our tests on over 100 crystals, our DFT code's and VASP's mean charges of an element differed by 0.01 e in the median, and by about 0.3 e at most, in perchlorates, where our DFT code's match a calculation with all the electrons."}, "notes": ["A Bader charge is not an oxidation state: in a salt it's usually smaller, and in an alloy it also counts how the atoms share the space.", "Our own script averages the atoms' charges, and gives any maximum of the density on a bond between two like atoms of a non-metal or metalloid to those atoms.", "The values leave out spin–orbit coupling.", "The remaining notes are on the crystal's structure and ground state.", "Without spin–orbit coupling, the gap in r²SCAN+rVV10 of a halide of Tl or Pb is typically about 10% too narrow.", "With spin–orbit coupling a gap in r²SCAN+rVV10 is usually too narrow, so it needn't be nearer the real one than the gap without."], "structure": {"cell": {"a": 6.503, "b": 7.036, "c": 9.284, "beta": 110.73}, "sites": [["Tl", "2e", 0.1938, 0.25, 0.4099], ["Be", "2e", 0.6862, 0.25, 0.7867], ["Ga", "2e", 0.2827, 0.25, 0.964], ["Br", "2e", 0.8701, 0.25, 0.037], ["Br", "2e", 0.9154, 0.25, 0.6622], ["Br", "4f", 0.5228, 0.5001, 0.275]], "relaxed_in": "r²SCAN+rVV10", "starting_structure": "a calculated one from the Alexandria database"}, "values": {"mean_charges_e": {"Tl": 0.72, "Be": 1.68, "Ga": 0.7, "Br": -0.78}, "mean_basin_volumes_Å3": {"Tl": 31.7, "Be": 2.1, "Ga": 23.8, "Br": 35.3}}, "ground_state": {"method": "r²SCAN+rVV10", "program": "our DFT code", "energy_above_hull_meV_per_atom": 44, "magnetic_order": "none"}, "run_times": {"this_property": ["Our DFT code, r²SCAN+rVV10 single point with Bader charges (14 atoms, 96 k-points): 15 s on 16 vCPUs (Intel Xeon)."]}}